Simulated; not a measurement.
{"formula": "Pd2PtCu6", "space_group": "C2/m", "property": "relaxed structure and formation energy", "method": {"name": "r²SCAN", "program": "dft", "known_error": "On alloys and other crystals with few anions or none in our tests, it missed measured formation enthalpies by 0.05 eV per atom and volumes by 1.5% on average. Its competing phases and elements may have used any of our builds. Put on one zero, their energies agreed within 0.13 meV per atom in nine of ten, but about one magnetic run in fifty ended in another state."}, "notes": ["A learned potential took the relaxation's first steps, and DFT finished it. No distortion of lower symmetry was looked for, except any that an order of spins or orbitals brings, so the crystal may be unstable against one.", "The values with spin–orbit coupling rest on a further run, with no atom moved. All the others leave it out.", "The hull is built from a list of measured and predicted phases of these elements, in the same method. Most of those were relaxed by a learned potential and then loosely by DFT, which in a few left the potential's cell as it was.", "In our tests the cohesive energies of 22 transition metals missed by 0.4 eV per atom on average, and a compound carries its elements' errors in proportion.", "The states at the Fermi level are averaged over about 0.1 eV.", "A label such as Cu1 counts that element's sites, in the structure's order.", "The formation energy is relative to fcc Pd (ferromagnetic in r²SCAN, unlike the real metal; the moments lower that metal by about 10 meV per Pd atom), fcc Pt and fcc Cu.", "Our list of phases has no other structure of this formula, so none was compared."], "structure": {"cell": {"a": 8.292, "b": 3.745, "c": 7.821, "beta": 108.95}, "sites": [["Pd", "4i", 0.3316, 0, 0.4354], ["Pt", "2a", 0, 0, 0], ["Cu", "4i", 0.0028, 0, 0.6701], ["Cu", "4i", 0.3333, 0, 0.1072], ["Cu", "4i", 0.3349, 0, 0.7805]], "relaxed_in": "r²SCAN", "before_relaxation": {"source": "a calculated one from the Alexandria database", "space_group": "C2/m", "cell": {"a": 8.391, "b": 3.799, "c": 7.917, "beta": 109.11}, "sites": [["Pd", "4i", 0.3313, 0, 0.4355], ["Pt", "2a", 0, 0, 0], ["Cu", "4i", 0.0029, 0, 0.6704], ["Cu", "4i", 0.3335, 0, 0.1073], ["Cu", "4i", 0.3351, 0, 0.7804]]}}, "values": {"formation_energy_eV_per_atom": -0.12, "energy_above_hull_meV_per_atom": 15, "cohesive_energy_eV_per_atom": 4.26, "band_gap_eV": 0.0, "states_at_fermi_level_per_eV_per_atom": 0.29, "unenhanced_sommerfeld_coefficient_mJ_per_K2_per_mol_of_atoms": 0.68, "density_g_per_cm3": 11.41, "volume_Å3_per_atom": 12.76, "magnetic_order": "none", "formation_energy_with_spin_orbit_eV_per_atom": -0.115, "band_gap_with_spin_orbit_eV": 0.0, "states_at_fermi_level_with_spin_orbit_per_eV_per_atom": 0.3, "dimensions_of_bonding": 3, "is_polar": false, "nearest_neighbours_Å": {"Cu–Cu": 2.56, "Pd–Cu": 2.57, "Pt–Cu": 2.59}, "neighbours": {"Pd": "9 Cu at 2.57 to 2.69 Å and 3 Pd (1 at 2.64 and 2 at 2.69 Å) [cuboctahedron]", "Pt": "12 Cu (2 at 2.59, 6 at 2.61 and 4 at 2.62 Å) [cuboctahedron]", "Cu1": "1 Pt at 2.59 Å, 6 Cu at 2.60 to 2.65 Å and 5 Pd (2 at 2.61, 1 at 2.62 and 2 at 2.68 Å) [cuboctahedron]", "Cu2": "8 Cu at 2.56 to 2.65 Å, 1 Pd at 2.57 Å and 3 Pt (1 at 2.61 and 2 at 2.62 Å) [cuboctahedron]", "Cu3": "7 Cu at 2.56 to 2.65 Å, 3 Pd (2 at 2.60 and 1 at 2.69 Å) and 2 Pt at 2.61 Å [cuboctahedron]"}, "shortest_distances_of_other_pairs_Å": {"Pd–Pt": 3.62, "Pt–Pt": 3.75}, "lowest_mixture_of_other_formulas": [{"formula": "Pd3Cu4", "space_group": "R-3", "share_of_atoms": 0.467, "formation_energy_eV_per_atom": -0.121, "structure_is_from": "Alexandria"}, {"formula": "PtCu3", "space_group": "Pm-3m", "share_of_atoms": 0.267, "formation_energy_eV_per_atom": -0.158, "structure_is_from": "the Materials Project"}, {"formula": "PdPt2Cu9", "space_group": "P4/mmm", "share_of_atoms": 0.267, "formation_energy_eV_per_atom": -0.139, "structure_is_from": "Alexandria"}], "energy_above_that_mixture_meV_per_atom": 15}, "notes_on_the_results": {"notes": ["The relaxed crystal is itself among the listed phases, one from Alexandria.", "No lower state came from starting with parallel spins."]}, "run_times": {"relaxation_and_ground_state": ["The learned potential PET-MAD, first guess at the structure, which DFT may not use (9 atoms): 16 s on 4 vCPUs (AMD EPYC).", "r²SCAN single point, 4 runs (9 atoms): from 22 s (100 k-points, spin-polarised) to 44 s (288 k-points, spin-polarised, light settings) on 4 vCPUs (Intel Xeon), summing to 2.1 min.", "r²SCAN single point (9 atoms, 882 k-points): 26 s on 16 vCPUs (Intel Xeon).", "r²SCAN relaxation, 2 runs (9 atoms): 17 s (320 k-points, 5 steps) and 45 s (882 k-points, 4 steps) on 16 vCPUs (Intel Xeon).", "r²SCAN single point with band energies (9 atoms, 450 k-points, bands at 539 k-points): 26 s on 16 vCPUs (Intel Xeon).", "r²SCAN single point with density of states (9 atoms, 180 k-points, 1,440-point k-mesh for the density of states): 25 s on 16 vCPUs (Intel Xeon).", "r²SCAN+SOC single point with density of states (9 atoms, 180 k-points, 1,440-point k-mesh for the density of states): 68 s on 16 vCPUs (Intel Xeon).", "Together these used 65 vCPU-minutes."]}}